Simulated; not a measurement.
{"formula": "KVTeO6", "space_group": "P-31c", "property": "relaxed structure and formation energy", "method": {"name": "r²SCAN", "program": "dft", "known_error": "On oxides and halides in our tests, it missed measured formation enthalpies by 0.07 eV per atom and volumes by 1% on average. Its competing phases and elements may have used any of our builds. Put on one zero, their energies agreed within 0.13 meV per atom in nine of ten, but about one magnetic run in fifty ended in another state."}, "notes": ["A learned potential took the relaxation's first steps, and DFT finished it. No distortion of lower symmetry was looked for, except any that an order of spins or orbitals brings, so the crystal may be unstable against one.", "The values with spin–orbit coupling rest on a further run, with no atom moved. All the others leave it out.", "The hull is built from a list of measured and predicted phases of these elements, in the same method. Most of those were relaxed by a learned potential and then loosely by DFT, which in a few left the potential's cell as it was.", "In our tests the cohesive energies of 22 transition metals missed by 0.4 eV per atom on average, and a compound carries its elements' errors in proportion.", "The formation energy is relative to bcc K, bcc V, trigonal Te and O₂ molecules.", "The gap in r²SCAN is typically 20 to 30% too narrow, by our tests."], "structure": {"cell": {"a": 5.109, "c": 11.887}, "sites": [["K", "2b", 0, 0, 0], ["V", "2c", "1/3", "2/3", 0.25], ["Te", "2d", "2/3", "1/3", 0.25], ["O", "12i", 0.007, 0.3954, 0.1597]], "relaxed_in": "r²SCAN", "before_relaxation": {"source": "a calculated one from the Alexandria database", "space_group": "P-31c", "cell": {"a": 5.193, "c": 12.056}, "sites": [["K", "2b", 0, 0, 0], ["V", "2c", "1/3", "2/3", 0.25], ["Te", "2d", "2/3", "1/3", 0.25], ["O", "12i", 0.0066, 0.3956, 0.1594]]}}, "values": {"formation_energy_eV_per_atom": -1.809, "energy_above_hull_meV_per_atom": 56, "cohesive_energy_eV_per_atom": 4.57, "band_gap_eV": 1.89, "gap_is_direct": false, "least_direct_gap_eV": 2.05, "density_g_per_cm3": 3.88, "volume_Å3_per_atom": 14.93, "magnetic_order": "none", "formation_energy_with_spin_orbit_eV_per_atom": -1.802, "band_gap_with_spin_orbit_eV": 1.89, "least_direct_gap_with_spin_orbit_eV": 2.05, "dimensions_of_bonding": 3, "is_polar": false, "nearest_neighbours_Å": {"V–O": 1.88, "Te–O": 1.93, "K–O": 2.76}, "neighbours": {"K": "6 O at 2.76 Å [KO₆ octahedron, angles 78 to 102°]", "V": "6 O at 1.88 Å [VO₆ octahedron, angles 80 to 101°]", "Te": "6 O at 1.93 Å [TeO₆ octahedron, angles 77 to 101°]", "O": "1 V at 1.88 Å, 1 Te at 1.93 Å (V–O–Te 101°) and 1 K at 2.76 Å"}, "lowest_mixture_of_other_formulas": [{"formula": "K2VTe3O12", "space_group": "R-3m", "share_of_atoms": 0.571, "formation_energy_eV_per_atom": -1.562, "structure_is_from": "Alexandria"}, {"formula": "K3V5O14", "space_group": "P31m", "share_of_atoms": 0.349, "formation_energy_eV_per_atom": -2.544, "structure_is_from": "the Materials Project"}, {"formula": "TeO3", "space_group": "R-3c", "share_of_atoms": 0.064, "formation_energy_eV_per_atom": -0.932, "structure_is_from": "the Materials Project"}, {"formula": "O2", "space_group": "C2/m", "share_of_atoms": 0.016, "formation_energy_eV_per_atom": -0.028, "structure_is_from": "the Materials Project"}], "energy_above_that_mixture_meV_per_atom": 31}, "notes_on_the_results": {"notes": ["Through its 6 O, V shares edges with 3 Te. Through its 6 O, Te shares edges with 3 V. That count leaves out K.", "The crystal lies 56 meV per atom above another structure of this formula, one from our own calculations in space group Ima2. That structure has a formation energy of −1.866 eV per atom and 14.5 Å³ per atom, and is listed with 18 atoms in its primitive cell. On its own mesh of k-points, that structure's gap is 2.3 eV in r²SCAN.", "The relaxed crystal is itself among the listed phases, one from Alexandria.", "No moments survive from a start with parallel spins.", "The band gap is indirect, from M to Γ. The least direct gap lies at Γ."]}, "run_times": {"relaxation_and_ground_state": ["The learned potential PET-OMat, first guess at the structure, which DFT may not use (18 atoms): 9 s on 4 vCPUs (AMD EPYC).", "r²SCAN single point, 3 runs (18 atoms): from 11 s (32 k-points) to 21 s (256 k-points) on 4 vCPUs (Intel Xeon), summing to 44 s.", "r²SCAN relaxation (18 atoms, 48 k-points, 6 steps): 17 s on 4 vCPUs (Intel Xeon Platinum 8259CL).", "r²SCAN single point with band energies, 2 runs (18 atoms, 48 k-points): 6 s (bands at 9 k-points) and 28 s (bands at 35 k-points) on 4 vCPUs (AMD EPYC).", "r²SCAN+SOC single point with band energies (18 atoms, 32 k-points, bands at 8 k-points): 23 s on 4 vCPUs (Intel Xeon 6975P-C).", "Together these used 8.5 vCPU-minutes."]}}